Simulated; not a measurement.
{"material": "amorphous SiO₂/largely crystalline HfO₂ with an oxide layer of 50% Ag and 50% Mg", "family": "dipole layers between amorphous silica and largely crystalline hafnia", "design": {"dopant": "Mg", "codopant": "Ag", "share": 50}, "added_cations_1e14_per_cm2": {"Ag": 3.63, "Mg": 3.63}, "method": "Learned potentials made this structure. NEP89 quenched the two films, and PET-MAD relaxed them, and then, with every mass set to 25 u, melted the middle of the stack at 5000 K, held it at 3200 K for 4.5 ps, cooled it to 1400 K in 9 ps and then to 100 K, and relaxed it. r²SCAN at 500 eV (PAW, Γ point, dipole correction) then relaxed it for up to 12 steps, towards 0.12 eV/Å. Atoms tagged 0 stayed where the potentials put them, and those tagged 2 moved as one body. The undoped stacks' and crystalline oxides' values were calculated beforehand in the DFT code, with the same PAW files. A threshold shift is the vacuum step of a blank, which is the same stack with a layer of HfO₂, less this stack's.", "check_against_measurements": "This method missed its check: for six elements, differences between mean shifts were 0.32 V off, where 0.25 was allowed and predicting no change gives 0.44. That supports a large change's direction, and not its size. The other quantities are unchecked. No measured shift was compared for Ag.", "limits": "There is no silicon channel, gate metal or fixed charge, and the layer was put at the interface by hand. The potentials have no explicit long-range electrostatics. PET-MAD's energies favour large dipoles more than r²SCAN's do, so it probably exaggerates differences between layers. The slab's free faces can set its gap. The melt's height is fixed by an assumed volume for each oxide, which the added thickness mostly repeats.", "note": "This is one small glass. Its step scatters from glass to glass by 0.6 to 1.2 V, depending on the layer, so only the mean of many is a prediction. A state's shares are as the DFT code divides it among the atoms, and another division would give other shares.", "zero_of_the_shifts": "The blank only adds HfO₂ to HfO₂, which should shift nothing, yet its vacuum step lies 0.26 ± 0.05 V from that of the stack with no layer, for an unknown cause. So the zero of these shifts is unsure by about that much, and those from the blank were mostly more negative than the measured ones.", "threshold_shift_of_all_cells_V": {"mean": -0.776, "standard_error": 0.081, "cells": 123, "mean_from_the_stack_with_no_layer": -0.506}, "r2SCAN": {"vacuum_step_hafnia_less_silica_eV": -1.917, "slab_gap_eV": 2.808, "highest_filled_state_shares": {"O": 0.46, "Si": 0.03, "Hf": 0.01, "Mg": 0.0, "Ag": 0.51}, "lowest_empty_state_shares": {"O": 0.46, "Si": 0.06, "Hf": 0.06, "Mg": 0.01, "Ag": 0.41}, "threshold_shift_V": 0.621, "largest_force_left_eV_per_angstrom": 0.111, "dopants": {"Ag": {"effective_coordination_number": 3.15, "oxygen_bond_angstrom": 2.327, "share_of_its_oxygens_on_Si": 0.83, "share_of_its_oxygens_on_Hf": 0.42}, "Mg": {"effective_coordination_number": 4.21, "oxygen_bond_angstrom": 2.024, "share_of_its_oxygens_on_Si": 0.31, "share_of_its_oxygens_on_Hf": 0.75}}, "Si_O_Si_bridges": 42, "oxygens_on_one_Si": 12, "O_O_bonds": 0}, "structure_from_the_learned_potentials": {"cell_angstrom": [10.5, 10.5, 28.0], "elements": "O O Si O O O O Si O O O Si O O O Si O Si Si O O O O O O O Si O Si Si O O O Si O O Si O Si O Si O O O O Si O O Si O Si O O O O Si O O Si O O Si Si O O Si Si O Si Si O O O O Hf O O O O O O O O O Hf Hf O Hf Hf O O Hf O Hf O O O Hf O Hf Hf O O O O O O Hf Hf O O O Hf Hf O O Hf O Hf O O Hf O O O Hf O O O O Hf Hf O Hf O O O Hf O O O O Hf Hf Mg O O Mg O Ag O Ag Ag Mg O Mg Ag O", "tags": "10001001100001100100101100100110101011111001100111110011100001001111001122121112221222121112211211212121222122111212121122221221111222112111212111111111111111", "positions_angstrom": [[6.26, 8.633, 9.74], [10.329, 9.98, 5.324], [3.38, 1.358, 6.027], [6.757, 5.049, 8.22], [0.776, 9.156, 9.726], [6.169, 8.656, 5.523], [4.841, 9.188, 7.706], [3.638, 8.631, 11.438], [4.663, 7.5, 11.946], [3.032, 5.545, 5.098], [8.821, 7.913, 5.399], [7.364, 7.682, 6.067], [7.902, 3.769, 6.251], [8.45, 7.302, 10.028], [3.607, 1.573, 10.192], [0.332, 0.782, 6.142], [10.494, 8.426, 7.432], [4.55, 1.961, 8.905], [10.331, 9.633, 8.521], [9.469, 2.91, 8.248], [9.381, 4.305, 10.659], [4.723, 3.605, 8.848], [4.763, 6.538, 8.724], [6.01, 1.358, 9.08], [10.488, 4.592, 6.543], [1.016, 7.548, 5.133], [10.276, 3.429, 9.603], [3.54, 8.05, 5.761], [9.413, 3.357, 6.687], [8.253, 9.304, 15.499], [7.987, 3.29, 12.635], [0.295, 0.471, 7.745], [10.272, 4.536, 13.276], [10.304, 8.426, 5.802], [8.193, 0.12, 14.558], [1.853, 0.997, 5.706], [0.755, 8.944, 11.32], [7.69, 8.449, 12.388], [3.768, 1.227, 11.758], [5.084, 1.798, 12.483], [0.737, 1.482, 11.976], [9.912, 2.078, 5.82], [6.963, 6.157, 5.763], [5.547, 5.221, 10.821], [0.886, 4.501, 9.026], [3.625, 4.202, 5.864], [1.872, 6.428, 7.264], [2.122, 8.286, 11.889], [7.74, 8.434, 9.112], [3.631, 8.621, 9.836], [5.407, 5.055, 9.172], [0.456, 10.385, 11.907], [3.558, 1.579, 7.634], [3.666, 2.724, 5.175], [2.31, 1.685, 12.374], [4.892, 8.168, 8.954], [3.976, 10.093, 12.001], [4.324, 0.111, 5.56], [2.386, 6.914, 5.78], [5.187, 4.408, 6.232], [7.48, 7.823, 7.666], [8.661, 7.448, 11.615], [4.714, 9.126, 6.104], [2.556, 3.998, 7.088], [10.225, 7.803, 11.826], [9.029, 4.48, 12.248], [4.826, 5.854, 12.174], [10.284, 1.913, 13.177], [6.7, 4.818, 6.609], [1.29, 4.928, 7.5], [8.336, 6.007, 12.371], [8.769, 9.699, 9.033], [6.408, 5.728, 22.837], [1.158, 8.482, 21.077], [1.052, 4.183, 14.994], [1.15, 5.755, 20.886], [7.115, 7.372, 18.056], [0.384, 2.212, 10.524], [10.107, 1.651, 18.606], [4.662, 8.484, 21.065], [4.661, 0.509, 20.88], [6.409, 0.478, 22.833], [9.87, 4.477, 19.259], [2.906, 5.73, 22.831], [9.911, 9.602, 21.374], [8.156, 1.765, 22.47], [4.391, 7.458, 18.2], [8.157, 7.014, 22.467], [1.24, 0.484, 18.802], [2.884, 4.746, 19.034], [2.83, 3.47, 15.451], [4.658, 1.767, 22.464], [4.657, 3.233, 21.075], [4.528, 0.706, 18.645], [6.415, 4.647, 19.199], [9.908, 8.167, 22.902], [5.355, 5.328, 16.702], [8.223, 0.462, 18.736], [6.406, 8.17, 22.889], [10.232, 8.472, 17.428], [4.658, 7.019, 22.459], [8.411, 9.823, 17.074], [6.406, 2.92, 22.898], [6.38, 10.341, 19.177], [1.154, 3.23, 21.074], [9.905, 5.725, 22.837], [8.164, 8.479, 21.077], [8.55, 2.092, 14.239], [9.903, 4.349, 21.367], [9.905, 2.918, 22.895], [8.203, 4.732, 17.149], [2.634, 1.78, 18.501], [8.064, 5.882, 18.808], [2.905, 4.35, 21.367], [9.919, 9.675, 19.195], [2.911, 8.169, 22.888], [3.084, 8.616, 17.223], [9.911, 0.477, 22.846], [9.582, 3.266, 17.571], [4.41, 10.103, 17.061], [2.906, 2.919, 22.894], [2.911, 9.602, 21.363], [8.164, 0.503, 20.889], [4.659, 5.754, 20.882], [1.52, 7.291, 17.624], [1.156, 1.766, 22.466], [2.912, 0.478, 22.831], [1.645, 5.945, 14.881], [3.952, 7.688, 15.635], [9.82, 6.922, 18.637], [6.424, 3.576, 16.997], [6.408, 4.351, 21.369], [8.155, 3.226, 21.074], [1.155, 7.016, 22.466], [9.814, 2.857, 15.618], [6.925, 2.844, 15.243], [8.155, 5.754, 20.885], [1.07, 5.661, 18.697], [7.763, 2.209, 17.88], [2.931, 9.762, 19.234], [1.154, 0.507, 20.885], [1.25, 9.813, 17.138], [6.415, 9.602, 21.363], [5.697, 7.28, 16.655], [7.007, 7.16, 13.642], [5.633, 5.858, 13.601], [9.569, 8.338, 15.537], [4.666, 5.654, 18.93], [3.426, 5.241, 12.634], [1.354, 5.865, 12.2], [6.969, 8.277, 15.276], [4.658, 2.958, 14.332], [6.532, 10.416, 12.336], [3.053, 3.344, 17.435], [4.928, 2.496, 17.735], [3.562, 5.989, 14.57], [6.943, 2.292, 10.777], [0.869, 4.314, 17.146]]}, "structure_after_r2SCAN": {"cell_angstrom": [10.5, 10.5, 28.0], "elements": "O O Si O O O O Si O O O Si O O O Si O Si Si O O O O O O O Si O Si Si O O O Si O O Si O Si O Si O O O O Si O O Si O Si O O O O Si O O Si O O Si Si O O Si Si O Si Si O O O O Hf O O O O O O O O O Hf Hf O Hf Hf O O Hf O Hf O O O Hf O Hf Hf O O O O O O Hf Hf O O O Hf Hf O O Hf O Hf O O Hf O O O Hf O O O O Hf Hf O Hf O O O Hf O O O O Hf Hf Mg O O Mg O Ag O Ag Ag Mg O Mg Ag O", "tags": "10001001100001100100101100100110101011111001100111110011100001001111001122121112221222121112211211212121222122111212121122221221111222112111212111111111111111", "positions_angstrom": [[6.266, 8.605, 9.733], [10.329, 9.98, 5.324], [3.38, 1.358, 6.027], [6.757, 5.049, 8.22], [0.759, 9.16, 9.745], [6.169, 8.656, 5.523], [4.841, 9.188, 7.706], [3.63, 8.694, 11.447], [4.698, 7.589, 12.014], [3.032, 5.545, 5.098], [8.821, 7.913, 5.399], [7.364, 7.682, 6.067], [7.902, 3.769, 6.251], [8.528, 7.355, 9.988], [3.507, 1.61, 10.155], [0.332, 0.782, 6.142], [10.494, 8.426, 7.432], [4.504, 1.968, 8.911], [10.331, 9.633, 8.521], [9.469, 2.91, 8.248], [9.236, 4.394, 10.459], [4.723, 3.605, 8.848], [4.755, 6.541, 8.646], [5.946, 1.321, 9.104], [10.488, 4.592, 6.543], [1.016, 7.548, 5.133], [10.24, 3.468, 9.576], [3.54, 8.05, 5.761], [9.413, 3.357, 6.687], [7.937, 9.424, 15.187], [7.866, 3.406, 12.433], [0.295, 0.471, 7.745], [10.235, 4.601, 12.926], [10.304, 8.426, 5.802], [7.936, 0.237, 14.242], [1.853, 0.997, 5.706], [0.728, 8.985, 11.348], [7.68, 8.608, 12.222], [3.701, 1.298, 11.722], [4.999, 1.946, 12.387], [0.655, 1.528, 11.979], [9.912, 2.078, 5.82], [6.963, 6.157, 5.763], [5.444, 5.281, 10.788], [0.893, 4.525, 9.037], [3.625, 4.202, 5.864], [1.872, 6.428, 7.264], [2.12, 8.375, 11.913], [7.756, 8.452, 9.096], [3.641, 8.559, 9.854], [5.381, 5.071, 9.14], [0.366, 10.432, 11.89], [3.558, 1.579, 7.634], [3.666, 2.724, 5.175], [2.236, 1.697, 12.363], [4.9, 8.157, 8.938], [3.991, 10.169, 11.95], [4.324, 0.111, 5.56], [2.386, 6.914, 5.78], [5.187, 4.408, 6.232], [7.48, 7.823, 7.666], [8.652, 7.518, 11.591], [4.714, 9.126, 6.104], [2.556, 3.998, 7.088], [10.217, 7.831, 11.862], [8.899, 4.604, 12.04], [4.724, 5.862, 12.158], [10.189, 1.986, 13.156], [6.7, 4.818, 6.609], [1.29, 4.928, 7.5], [8.211, 6.086, 12.24], [8.758, 9.739, 8.999], [6.096, 5.884, 22.512], [0.846, 8.638, 20.752], [0.751, 4.319, 14.736], [0.838, 5.91, 20.56], [6.786, 7.479, 17.673], [0.318, 2.291, 10.544], [9.804, 1.755, 18.267], [4.35, 8.64, 20.74], [4.349, 0.665, 20.555], [6.097, 0.634, 22.508], [9.557, 4.632, 18.959], [2.594, 5.885, 22.506], [9.599, 9.758, 21.049], [7.844, 1.921, 22.145], [4.126, 7.633, 17.824], [7.845, 7.17, 22.142], [0.945, 0.606, 18.463], [2.59, 4.904, 18.748], [2.66, 3.87, 15.174], [4.346, 1.922, 22.138], [4.345, 3.388, 20.749], [4.216, 0.815, 18.31], [6.106, 4.799, 18.893], [9.596, 8.322, 22.577], [4.947, 5.392, 16.465], [7.913, 0.585, 18.414], [6.094, 8.325, 22.564], [9.936, 8.607, 17.099], [4.346, 7.175, 22.133], [8.112, 9.976, 16.747], [6.094, 3.075, 22.573], [6.068, 10.451, 18.854], [0.842, 3.386, 20.749], [9.593, 5.881, 22.512], [7.852, 8.635, 20.752], [8.317, 2.198, 14.013], [9.591, 4.504, 21.042], [9.593, 3.073, 22.57], [7.882, 4.86, 16.855], [2.317, 1.91, 18.144], [7.748, 6.037, 18.478], [2.593, 4.506, 21.042], [9.615, 9.792, 18.871], [2.599, 8.324, 22.563], [2.792, 8.754, 16.843], [9.599, 0.632, 22.521], [9.275, 3.41, 17.316], [4.063, 10.281, 16.691], [2.594, 3.074, 22.569], [2.599, 9.757, 21.038], [7.852, 0.659, 20.564], [4.347, 5.91, 20.556], [1.246, 7.452, 17.374], [0.844, 1.921, 22.141], [2.6, 0.633, 22.506], [1.216, 6.104, 14.69], [3.63, 7.758, 15.287], [9.511, 7.042, 18.273], [6.119, 3.693, 16.729], [6.096, 4.506, 21.043], [7.842, 3.381, 20.749], [0.843, 7.172, 22.141], [9.5, 3.085, 15.361], [6.69, 2.894, 15.026], [7.843, 5.909, 20.56], [0.769, 5.804, 18.386], [7.455, 2.366, 17.667], [2.628, 9.897, 18.908], [0.842, 0.663, 20.56], [0.947, 9.947, 16.792], [6.103, 9.757, 21.038], [5.383, 7.325, 16.264], [6.43, 7.582, 13.229], [5.558, 5.869, 13.549], [9.232, 8.437, 15.238], [4.364, 5.827, 18.6], [3.257, 5.372, 12.513], [1.279, 5.809, 11.62], [6.595, 8.496, 14.967], [4.459, 3.051, 14.215], [6.55, 10.603, 11.994], [2.782, 3.527, 17.171], [4.63, 2.614, 17.471], [3.158, 5.914, 14.502], [6.936, 2.435, 10.617], [0.602, 4.404, 16.904]]}, "run_times": ["melt and quench of 2 cells with the learned potential PET-MAD, 64 runs (158 atoms): 2,712 to 5,168 s each on 4 vCPUs (AMD EPYC, Intel Xeon).", "r²SCAN relaxation, 124 runs (158 atoms): 103 to 993 s each on 16 vCPUs (AMD EPYC, Intel Xeon).", "HSE06 single point, 3 runs (158 atoms): 887 to 1,082 s each on 16 vCPUs (Intel Xeon)."]}